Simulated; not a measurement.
{"formula": "FrLiMoO4", "space_group": "F-43m", "property": "orbital make-up of the electronic states", "method": {"name": "r²SCAN+U (U = 2.7 eV on Mo), with Löwdin's projections of the states", "program": "our DFT code", "known_error": "In our tests on eleven compounds of Cr to Ni, VASP's U, which acts on other orbitals than our DFT code's, gave the d states 1 to 9 points more of the valence edge, in one made the lowest empty state another band's, and moved the d states' centre up by up to 0.4 eV and the anion's p down by up to 0.6 in the five where those were compared, while another choice of orbitals often changes a share by 10 to 60% of itself."}, "notes": ["Our DFT code projects the states on free atoms' orbitals, made orthogonal by Löwdin's method, and our own script averages over energy, so counts and shares are approximate.", "A shell's centre is the mean energy of the middle 80% of its filled states, over all its element's atoms, and its marks are the means around their 10% and 90% points. Its count includes its share of the bonds, so a formally empty shell has one too.", "What a shell has below the lowest energy that is counted, as in the 2s bands of N, O and F, is left out, so its count can be short.", "Energies are from the valence-band top, and states are counted down to −12 eV. A shell may have gaps between its marks, so its centre is a mean and needn't be a level. Weight in a distant band can pull a mark far out, and the centre too.", "The U lowers the filled states of the shell that it acts on and raises the empty ones, so these figures depend on its size.", "The shares of the highest filled and the lowest empty state are means over any states that are degenerate with them. Those within 0.3 eV can differ, since a flatter band nearby can outweigh that state.", "The rest of the states lies in shells that aren't named, such as most elements' outer s, or in no orbital, as between the atoms. Most metals' empty p shells aren't projected on, so their neighbours' counts and shares take in part of that weight.", "The values leave out spin–orbit coupling.", "The remaining notes are on the crystal's structure and ground state.", "Nearly all the compounds of Fr from which the hull is built are copies of like elements' compounds, so a missing competing phase is likelier than usual.", "In our tests on oxides, the gap in r²SCAN with a U missed measured ones by 0.5 eV on average, and was about as often too wide as too narrow."], "structure": {"cell": {"a": 8.448}, "sites": [["Fr", "4a", 0, 0, 0], ["Li", "4c", 0.25, 0.25, 0.25], ["Mo", "4b", 0.5, 0.5, 0.5], ["O", "16e", 0.3794, 0.3794, 0.3794]], "relaxed_in": "r²SCAN+U (U = 2.7 eV on Mo)", "starting_structure": "a guess, made by putting other elements into another crystal's structure, with its cell estimated from like compounds, by learned potentials and a fit to DFT's volumes"}, "values": {"filled_shells": {"Mo 4d": {"electrons_per_atom": 3.4, "centre_eV": -3.06, "lower_mark_eV": -3.7, "upper_mark_eV": -2.7}, "O 2p": {"electrons_per_atom": 4.9, "centre_eV": -1.42, "lower_mark_eV": -3.3, "upper_mark_eV": -0.2}}, "shares_within_0.3_eV_of_the_valence_band_top_percent": {"O 2p": 98, "the rest": 2}, "shares_within_0.3_eV_of_the_conduction_band_bottom_percent": {"Mo 4d": 53, "O 2p": 34, "the rest": 13}, "shares_of_the_highest_filled_state_percent": {"O 2p": 99, "the rest": 1}, "shares_of_the_lowest_empty_state_percent": {"Mo 4d": 52, "O 2p": 29, "the rest": 19}}, "ground_state": {"method": "r²SCAN+U", "program": "our DFT code", "energy_above_hull_meV_per_atom": 0, "magnetic_order": "none"}, "run_times": {"this_property": ["Our DFT code, r²SCAN+U single point with density of states (7 atoms, 5×5×5 k-mesh, 12×12×12 k-mesh for the density of states): 28 s on 4 vCPUs (Intel Xeon)."]}}